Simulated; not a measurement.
{"formula": "YScRhZn", "space_group": "F-43m", "property": "relaxed structure and formation energy", "method": {"name": "r²SCAN", "program": "dft", "known_error": "On alloys and other crystals with few anions or none in our tests, it missed measured formation enthalpies by 0.05 eV per atom and volumes by 1.5% on average. Its competing phases and elements may have used any of our builds. Put on one zero, their energies agreed within 0.13 meV per atom in nine of ten, but about one magnetic run in fifty ended in another state."}, "notes": ["A learned potential took the relaxation's first steps, and DFT finished it. No distortion of lower symmetry was looked for, except any that an order of spins or orbitals brings, so the crystal may be unstable against one.", "The hull is built from a list of measured and predicted phases of these elements, in the same method. Most of those were relaxed by a learned potential and then loosely by DFT, which in a few left the potential's cell as it was.", "In our tests the cohesive energies of 22 transition metals missed by 0.4 eV per atom on average, and a compound carries its elements' errors in proportion.", "The states at the Fermi level are averaged over about 0.1 eV.", "Our list of phases has no other structure of this formula, so none was compared."], "structure": {"cell": {"a": 6.762}, "sites": [["Y", "4a", 0, 0, 0], ["Sc", "4b", 0.5, 0.5, 0.5], ["Rh", "4c", 0.25, 0.25, 0.25], ["Zn", "4d", 0.75, 0.75, 0.75]], "relaxed_in": "r²SCAN", "before_relaxation": {"source": "a calculated one from the Alexandria database", "space_group": "F-43m", "cell": {"a": 6.796}, "sites": [["Y", "4a", 0, 0, 0], ["Sc", "4b", 0.5, 0.5, 0.5], ["Rh", "4c", 0.25, 0.25, 0.25], ["Zn", "4d", 0.75, 0.75, 0.75]]}}, "values": {"formation_energy_eV_per_atom": -0.625, "energy_above_hull_meV_per_atom": 105, "cohesive_energy_eV_per_atom": 4.39, "band_gap_eV": 0.0, "states_at_fermi_level_per_eV_per_atom": 0.59, "unenhanced_sommerfeld_coefficient_mJ_per_K2_per_mol_of_atoms": 1.38, "density_g_per_cm3": 6.49, "volume_Å3_per_atom": 19.33, "magnetic_order": "none", "dimensions_of_bonding": 3, "is_polar": false, "nearest_neighbours_Å": {"Sc–Rh": 2.93, "Y–Zn": 2.93}, "neighbours": {"Y": "4 Zn at 2.93 Å, 4 Rh at 2.93 Å and 6 Sc at 3.38 Å", "Sc": "4 Rh at 2.93 Å, 4 Zn at 2.93 Å and 6 Y at 3.38 Å", "Rh": "4 Sc at 2.93 Å, 4 Y at 2.93 Å and 6 Zn at 3.38 Å", "Zn": "4 Y at 2.93 Å, 4 Sc at 2.93 Å and 6 Rh at 3.38 Å"}, "lowest_mixture_of_other_formulas": [{"formula": "ScRh", "space_group": "Pm-3m", "share_of_atoms": 0.5, "formation_energy_eV_per_atom": -1.075, "structure_is_from": "the Materials Project"}, {"formula": "YZn", "space_group": "Pm-3m", "share_of_atoms": 0.5, "formation_energy_eV_per_atom": -0.385, "structure_is_from": "the Materials Project"}], "energy_above_that_mixture_meV_per_atom": 105}, "notes_on_the_results": {"notes": ["The formation energy is relative to hcp Y (ferromagnetic in r²SCAN, unlike the real metal; the moments lower that metal by about 40 meV per Y atom), hcp Sc (ferromagnetic in r²SCAN, unlike the real metal; the moments lower that metal by about 40 meV per Sc atom), fcc Rh and hcp Zn.", "No lower state came from starting with parallel or opposed spins."]}, "run_times": {"relaxation_and_ground_state": ["The learned potential PET-MAD, first guess at the structure, which DFT may not use (4 atoms): 11 s on 4 vCPUs (AMD EPYC).", "r²SCAN single point, 8 runs: from 5 s (4 atoms, 432 k-points, light settings) to 17 s (8 atoms, 256 k-points, spin-polarised, light settings) on 4 vCPUs (AMD EPYC), summing to 71 s.", "r²SCAN relaxation, 2 runs (4 atoms, 4 steps): 9 s (8×8×8 k-mesh) and 9 s (14×14×14 k-mesh) on 4 vCPUs (AMD EPYC).", "r²SCAN single point with band energies (4 atoms, 8×8×8 k-mesh, bands at 108 k-points): 8 s on 4 vCPUs (AMD EPYC).", "Together these used 7.2 vCPU-minutes."]}}